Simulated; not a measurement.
{"formula": "MgPt2Zn2Ga2", "space_group": "R-3m", "property": "electric field gradients and quadrupole couplings", "method": {"name": "r²SCAN", "program": "dft", "known_error": "These runs use's own PAW data, which differ from the ground state's."}, "notes": ["The gradients are for atoms at rest. Vzz is the tensor's principal value of largest size. A coupling is the size of eQVzz/h, for the isotope's tabulated quadrupole moment Q (Stone, IAEA, INDC(NDS)-0833, 2021).", "Spin–orbit coupling is left out, which can move the gradients at and beside Pt. In our tests it moved some heavy elements' by next to nothing, and Bi's in Bi₂Se₃ by over half.", "We haven't compared a gradient at Pt with measurement, so the known error doesn't cover it."], "caution": "Some of these results are doubtful; see the notes after them.", "values": {"sites": {"Mg": {"Vzz_1e21_V_per_m2": 0.2, "asymmetry": 0.0, "isotope": "25Mg", "quadrupole_coupling_size_MHz": 0.954, "highest_NQR_line_MHz": 0.286}, "Pt": {"Vzz_1e21_V_per_m2": 11.0, "asymmetry": 0.0, "Vzz_axis": "along c (towards a neighbouring Zn)"}, "Zn": {"Vzz_1e21_V_per_m2": -3.17, "asymmetry": 0.0, "isotope": "67Zn", "quadrupole_coupling_size_MHz": 9.34, "highest_NQR_line_MHz": 2.8}, "Ga": {"Vzz_1e21_V_per_m2": 11.9, "asymmetry": 0.0, "isotope": "69Ga", "quadrupole_coupling_size_MHz": 49.2, "highest_NQR_line_MHz": 24.6}}}, "structure": {"cell": {"a": 4.328, "c": 20.558}, "sites": [["Mg", "3a", 0, 0, 0], ["Pt", "6c", 0, 0, 0.2588], ["Zn", "6c", 0, 0, 0.1347], ["Ga", "6c", 0, 0, 0.3993]], "relaxed_in": "r²SCAN", "starting_structure": "a calculated one from the Alexandria database"}, "ground_state": {"method": "r²SCAN", "program": "dft", "energy_above_hull_meV_per_atom": 23, "magnetic_order": "none"}, "notes_on_the_results": {"notes": ["By Löwdin's projections in the DFT code, Pt's d orbitals hold 9.19 electrons, and dxy + dx²−y² − (dxz + dyz)/2 − dz² is −0.05, with z along the axis of Vzz. These counts move charge from anions to cations, so they compare only between sites with like neighbours, and to about 0.03 electron. A positive imbalance makes Vzz more positive, but uneven p orbitals, which aren't counted, often outweigh it.", "The gradient at Pt is what is left of large parts that cancel.", "At Mg, Zn and Ga, a coarser mesh of k-points may change the gradient by up to a quarter, or by 0.04 × 10²¹ V/m² where it is small."]}, "run_times": {"this_property": ["r²SCAN single point with electric field gradients (7 atoms, 4,000 k-points): 39 s on 4 vCPUs (Intel Xeon).", "r²SCAN single point with electric field gradients on a coarser k-mesh as a check (7 atoms, 2,048 k-points): 63 s on 4 vCPUs (Intel Xeon).", "r²SCAN single point (7 atoms, 864 k-points): 18 s on 4 vCPUs (AMD EPYC).", "Together these used 8.0 vCPU-minutes."]}}